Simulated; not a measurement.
{"formula": "Ti3SiC2", "space_group": "P6_3/mmc", "property": "the bulk modulus, at the volume where the RPA's energy is least", "method": {"name": "the RPA on the bulk modulus, starting from the crystal as relaxed in r²SCAN", "program": "VASP 6.6.1; our DFT code", "by_quantity": ["bulk modulus: RPA"], "in_general": "Exact exchange plus correlation in the random-phase approximation (RPA), on r²SCAN's orbitals, at five volumes, without vibrations. The ground state's own method gives the curve's shape. Against measurements listed by Goldzak et al. (2022) and Levämäki et al. (2014), it missed on average by 2% for seven simple insulators, 4% for ten nonmagnetic transition metals and 7% for five soft metals. r²SCAN missed by 3, 8 and 6%. VASP gives the exchange and correlation energies, or our DFT code for a soft metal, and in a check the other repeats them. Our own scripts choose the cells, combine and extrapolate the runs, and fit the curve.", "caveats": ["The error is judged from the energies' scatter and their changes with the settings, and from the error of the volume, on which a modulus depends steeply. It leaves out the RPA's own error."]}, "notes": ["VASP calculated the energy by the RPA, with exact exchange, on r²SCAN's orbitals, at 9.83, 10.86, 12.01, 13.27 and 14.66 Å³ per atom. The cell's shape changes as it does under a slight pressure in r²SCAN. At each volume, r²SCAN relaxed the atoms.", "The error is judged from the energies' scatter and their changes with the settings, and from the error of the volume, on which a modulus depends steeply. It leaves out the RPA's own error. The calculations went as far as 36 k-points."], "values": {"bulk_modulus_by_the_RPA_in_GPa": 188}, "structure": {"cell": {"a": 3.067, "c": 17.68}, "sites": [["Ti", "2a", 0, 0, 0], ["Ti", "4f", "1/3", "2/3", 0.1349], ["Si", "2b", 0, 0, 0.25], ["C", "4f", "1/3", "2/3", 0.5725]], "relaxed_in": "r²SCAN", "starting_structure": "a measured one from the Crystallography Open Database"}, "notes_on_the_results": {"notes": ["Bulk modulus by the RPA: 188 ± 15 GPa, at zero pressure and without vibrations. That is at 12.02 Å³ per atom, where its energy is least.", "From the same cells r²SCAN gives 193 GPa, at its own 12.01 Å³ per atom. The two methods' own moduli differ by no more than the error, so this doesn't settle which is the larger.", "At those volumes the RPA's energy lies 330, 74, 0, 65 and 235 meV per atom above the lowest of them, and r²SCAN's figures are 334, 77, 0, 68 and 248.", "r²SCAN's curve is scaled and tilted to fit the RPA's energies, which scatter about it by 2.7 meV per atom. The symmetry is kept, so nothing here tests whether the crystal is stable."], "on_the_method": {"uncertainty_of_the_calculation": {"bulk modulus": "14 GPa"}}}, "run_times": {"this_calculation": ["Our DFT code, r²SCAN relaxation in a fixed cell, 7 runs (12 atoms, 768 k-points): from 8 s (3 steps) to 13 s (4 steps) on 16 vCPUs (AMD EPYC), summing to 66 s."]}}